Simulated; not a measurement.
{"formula": "Ta3Nb3Au", "space_group": "P-1", "property": "relaxed structure and formation energy", "method": {"name": "r²SCAN", "program": "our DFT code", "known_error": "On alloys and other crystals with few anions or none in our tests, it missed measured formation enthalpies by 0.05 eV per atom and volumes by 1.5% on average. Its competing phases and elements may have used any of our builds. Put on one zero, their energies agreed within 0.13 meV per atom in nine of ten, but about one magnetic run in fifty ended in another state."}, "notes": ["A learned potential took the relaxation's first steps, and DFT finished it. No distortion of lower symmetry was looked for, except any that an order of spins or orbitals brings, so the crystal may be unstable against one.", "The values with spin–orbit coupling rest on a further run, with no atom moved. All the others leave it out. In our tests on six compounds, our DFT code and VASP differed by 0.01 eV per atom on average in the coupling's effect on the formation energy.", "The hull is built from a list of measured and predicted phases of these elements, in the same method. Most of those were relaxed by a learned potential and then loosely by DFT, which in a few left the potential's cell as it was.", "In our tests the cohesive energies of 22 transition metals missed by 0.4 eV per atom on average, and a compound carries its elements' errors in proportion.", "The states at the Fermi level are averaged over about 0.1 eV.", "A label such as Ta1 counts that element's sites, in the structure's order.", "The formation energy is relative to bcc Ta, bcc Nb and fcc Au.", "Our list of phases has no other structure of this formula, so none was compared."], "values": {"formation_energy_eV_per_atom": -0.04, "energy_above_hull_meV_per_atom": 50, "cohesive_energy_eV_per_atom": 6.7, "band_gap_eV": 0.0, "states_at_fermi_level_per_eV_per_atom": 0.85, "unenhanced_sommerfeld_coefficient_mJ_per_K2_per_mol_of_atoms": 2.0, "density_g_per_cm3": 13.58, "volume_Å3_per_atom": 17.79, "magnetic_order": "none", "formation_energy_with_spin_orbit_eV_per_atom": -0.056, "band_gap_with_spin_orbit_eV": 0.0, "states_at_fermi_level_with_spin_orbit_per_eV_per_atom": 0.85, "dimensions_of_bonding": 3, "is_polar": false, "nearest_neighbours_Å": {"Ta–Nb": 2.78, "Nb–Nb": 2.81, "Ta–Au": 2.81}, "neighbours": {"Ta1": "6 Nb (4 at 2.80 to 2.87 and 2 at 3.32 to 3.35 Å), 3 Au (1 at 2.84, 1 at 2.89 and 1 at 3.26 Å) and 5 Ta at 2.86 to 3.32 Å", "Ta2": "6 Nb (3 at 2.78 to 2.83 and 3 at 3.20 to 3.34 Å), 6 Ta at 2.79 to 3.30 Å and 2 Au at 2.86 and 3.26 Å", "Ta3": "7 Nb at 2.79 to 3.34 Å, 2 Au at 2.81 and 2.92 Å and 5 Ta (1 at 2.84 and 4 at 3.19 to 3.51 Å)", "Nb1": "7 Ta at 2.80 to 3.26 Å, 5 Nb (2 at 2.81 to 2.86 and 3 at 3.29 to 3.32 Å) and 2 Au at 3.21 and 3.27 Å", "Nb2": "6 Nb (5 at 2.81 to 2.87 and 1 at 3.27 Å), 6 Ta at 2.83 to 3.35 Å and 2 Au at 2.88 and 3.32 Å", "Nb3": "6 Ta (4 at 2.78 to 2.80 and 2 at 3.32 to 3.34 Å), 6 Nb (3 at 2.86 to 2.87 and 3 at 3.27 to 3.30 Å) and 1 Au at 2.88 Å", "Au": "7 Ta at 2.81 to 3.26 Å, 6 Nb at 2.88 to 3.39 Å and 1 Au at 2.98 Å"}, "lowest_mixture_of_other_formulas": [{"formula": "TaNb12Au3", "space_group": "Pmmm", "share_of_atoms": 0.571, "formation_energy_eV_per_atom": -0.121, "structure_is_by_analogy": true}, {"formula": "Ta8Au", "space_group": "I4/mmm", "share_of_atoms": 0.321, "formation_energy_eV_per_atom": -0.062, "structure_is_from": "Alexandria"}, {"formula": "Ta", "space_group": "P-42_1m", "share_of_atoms": 0.107, "formation_energy_eV_per_atom": -0.01, "lies_below_the_elements_reference": true, "structure_is_from": "the Materials Project"}], "energy_above_that_mixture_meV_per_atom": 50}, "structure": {"cell": {"a": 5.729, "b": 7.118, "c": 7.191, "alpha": 118.2, "beta": 98.66, "gamma": 97.08}, "sites": [["Ta", "2i", 0.05, 0.2885, 0.4343], ["Ta", "2i", 0.2415, 0.9925, 0.9974], ["Ta", "2i", 0.3823, 0.1493, 0.7247], ["Nb", "2i", 0.1085, 0.8572, 0.2854], ["Nb", "2i", 0.177, 0.423, 0.1384], ["Nb", "2i", 0.3209, 0.5745, 0.8597], ["Au", "2i", 0.4576, 0.724, 0.5746]], "relaxed_in": "r²SCAN", "before_relaxation": {"source": "a calculated one from the Alexandria database", "space_group": "P-1", "cell": {"a": 5.752, "b": 7.165, "c": 7.212, "alpha": 118.01, "beta": 98.52, "gamma": 97.14}, "sites": [["Ta", "2i", 0.0482, 0.2883, 0.4337], ["Ta", "2i", 0.2416, 0.9924, 0.9973], ["Ta", "2i", 0.3826, 0.1503, 0.7258], ["Nb", "2i", 0.1086, 0.8582, 0.2863], ["Nb", "2i", 0.1774, 0.4227, 0.1383], ["Nb", "2i", 0.3193, 0.5734, 0.8603], ["Au", "2i", 0.4579, 0.7241, 0.5745]]}}, "notes_on_the_results": {"notes": ["No lower state came from starting with parallel or opposed spins."]}, "run_times": {"relaxation_and_ground_state": ["The learned potential PET-MAD, first guess at the structure, which DFT may not use (14 atoms): 11 s on 4 vCPUs (AMD EPYC).", "Our DFT code, r²SCAN single point (14 atoms, 36 k-points, spin-polarised): 31 s on 4 vCPUs (Intel Xeon).", "Our DFT code, r²SCAN single point, 20 runs (14 atoms): from 12 s to 42 s (both of those: 140 k-points, spin-polarised, light settings) on 16 vCPUs, summing to 7.3 min.", "Our DFT code, r²SCAN relaxation (14 atoms, 175 k-points, 6 steps): 18 s on 16 vCPUs (AMD EPYC).", "Our DFT code, r²SCAN single point with band energies (14 atoms, 210 k-points, bands at 466 k-points): 34 s on 16 vCPUs (Intel Xeon).", "Our DFT code, r²SCAN single point with density of states (14 atoms, 80 k-points, 640-point k-mesh for the density of states): 19 s on 16 vCPUs (Intel Xeon).", "Our DFT code, r²SCAN+SOC single point with density of states (14 atoms, 80 k-points, 640-point k-mesh for the density of states): 72 s on 16 vCPUs (AMD EPYC).", "Together these used 2.6 vCPU-hours."]}}